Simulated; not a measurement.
{"material": "Yb₃Ge₅ on Ga₂AsSb(001)", "family": "semiconductors under one contact", "design": {"semiconductor": "Ga2AsSb", "face": "(001)", "contact": "Yb3Ge5"}, "name": "Yb₃Ge₅ on Ga₂AsSb(001)", "semiconductor": "Ga2AsSb", "semiconductor_face": "(001)", "contact": "Yb3Ge5", "contact_structure": "AlB₂ type with ordered vacancies", "contact_space_group": "P-62m", "spin": "none, so any magnetic order is left out", "terminating_element": null, "segregated_element": null, "method": "Periodic cells of alternating semiconductor and contact, each with two interfaces and its own orientation of the contact, which takes the strain. The learned potential PET-MAD chose each cell's endings and arrangement. Our DFT code then relaxed all but the semiconductor's middle in r²SCAN (PAW, 480 eV). A barrier joins r²SCAN's Fermi level to the bulk's HSE06 band edges through the electrostatic potential in that middle, with spin–orbit coupling in the valence edge. It and the interface energy are means of the cell's two interfaces. The interface energy is against the bulk semiconductor and the strained contact, whose strain energy is r²SCAN's, at the chemical potentials given, which are in the middle of any range that is left free, and against the pure element for any added atoms. What any stress in that crystal adds to their difference is taken out. The comparison with measurements doesn't test that strain energy. The interface energy with no reservoir has each cell at the potentials that favour it least, of those that the two crystals allow with the difference between the two mixed elements held as given. A relaxation has settled once its forces are under 0.12 eV/Å and the next step promises under 0.03 eV, or once they are under 0.35 eV/Å and two steps have gained under 0.03 eV.", "check_against_measurements": {"summary": "The calculated electron barriers were compared with 84 published values, for cleanly laid metals and a few silicides on 16 semiconductors, and their difference between two semiconductors under one contact was 0.42 eV off (root mean square), or 0.38 eV without two partly finished cases. Diamond, SiC, GaN and ZnO were then set aside, as their barriers had been 0.6 to 1.2 eV off in separate checks of changing the contact, and on the other eleven it was 0.30 eV off, against 0.58 eV for predicting none, with barriers that were 0.16 eV too low on average, and nearly 0.4 eV on ZnS, ZnTe and CdTe. The difference between two contacts on one III–V crystal was worse than predicting none, and so was that between two nitrides or other such compounds on Si or Ge. On Ge, counting a later comparison, six of the seven contacts that were calculated under 0.35 eV measure 0.49 to 0.60. The ordered alloys, InAs, GaSb, AlSb, AlP, BP, BAs, BeTe, CdSe, the polar faces of CdS, compound contacts on any of these but Si and Ge, hole barriers, interface energies and the effect of changing the face are unchecked.", "properties": {"electron barrier": {"bar": "missed, with an error in a change of 0.42 eV, against a bar of 0.40 and 1.50 for predicting no change, once two partly finished cases are counted", "least_change_taken_as_resolved": "0.45 eV"}}, "failed": {"a barrier's change between two contacts on one III–V crystal": "an error in a change of 0.22 eV, against a bar of 0.40 and 0.17 for predicting no change", "a barrier's change between two nitrides or other such compounds on Si or Ge": "an error in a change of 0.36 eV, against a bar of 0.40 and 0.26 for predicting no change"}}, "notes": ["arsenic's chemical potential is against its layers as r²SCAN relaxed them, which lie much further apart than in grey arsenic", "every interface is clean and at 0 K; the search lets the outer 3 to 4 Å of each crystal mix, which for a reactive metal can take up most or all of the contact, as that may be only 11 Å thick", "the search is short and can miss the lowest arrangement, and the barriers have no image lowering or band bending", "the k-mesh is shifted to leave out the zone's centre, so states at a band's very edge aren't sampled; a negative barrier means that the Fermi level lies in the band, and its size is rough", "VASP supplied the band edges' small steps from the k-mesh to the true extrema, and the spin–orbit shift", "the two mixed elements' chemical potentials differ as the energies of formation of GaAs and GaSb do, or as nearly as the contact allows", "Ga₂AsSb is an ordered crystal, which stands for the alloy with equal parts", "a parent compound's calculated gap is 0.2 to 0.4 eV too narrow, so this crystal's is probably narrower than the real alloy's"], "caution": "Some of these results are doubtful; see the notes after them.", "electron_barrier_eV": -0.07, "hole_barrier_eV": 0.49, "hse06_band_gap_eV": 0.41, "interface_energy_J_per_m2": 0.04, "interface_energy_with_no_reservoir_J_per_m2": 0.57, "values_are": "means over the cells", "cells_without_a_result": 0, "barrier_standard_error_eV": 0.1, "barrier_standard_error_is": "from the 0.14 eV by which such a contact's cells usually scatter", "chemical_potentials_against_the_elements_eV": {"Ga": -0.2, "As": -0.63, "Sb": -0.2, "Yb": -0.88, "Ge": -0.53}, "cells": [{"contact_face": "(11-20)", "contact_strains_percent": [5.3, -0.2], "area_angstrom2": 104.6, "formula": "As23Ga42Ge40Sb24Yb31", "electron_barrier_eV": -0.11, "hole_barrier_eV": 0.52, "interface_energy_J_per_m2": 0.04, "k_mesh": [4, 2, 1], "largest_force_eV_per_angstrom": 0.635, "relaxation_settled": false, "thickest_mixed_layer_angstrom": 3.4, "contact_atoms": 71, "contact_atoms_over_3.6_angstrom_from_the_semiconductors": 47, "structure_from_the_learned_potential": {"lattice_angstrom": [[8.351, 0.0, 0.0], [0.0, 12.527, 0.0], [2.085, 6.228, 38.176]], "species": ["Ge", "Ge", "Ge", "Ge", "Ge", "Ge", "Ge", "Ge", "Ge", "Ge", "Yb", "Yb", "Yb", "Yb", "Yb", "Yb", "Sb", "Sb", "Sb", "Sb", "Sb", "Sb", "Ga", "Ga", "Ga", "Ga", "Ga", "Ga", "As", "As", "As", "As", "As", "As", "Ga", "Ga", "Ga", "Ga", "Ga", "Ga", "Sb", "Sb", "Sb", "Sb", "Sb", "Sb", "Ga", "Ga", "Ga", "Ga", "Ga", "Ga", "As", "As", "As", "As", "As", "As", "Ga", "Ga", "Ga", "Ga", "Ga", "Ga", "Sb", "Sb", "Sb", "Sb", "Sb", "Sb", "Ga", "Ga", "Ga", "Ga", "Ga", "Ga", "As", "As", "As", "As", "As", "As", "Ga", "Ga", "Ga", "Ga", "Ga", "Ga", "Sb", "Sb", "Sb", "Sb", "Sb", "Sb", "Yb", "Ga", "Ga", "Ga", "Ga", "Ga", "Ga", "As", "As", "As", "As", "As", "Yb", "Yb", "Yb", "Yb", "Yb", "Yb", "Ge", "Ge", "Ge", "Ge", "Ge", "Ge", "Ge", "Ge", "Ge", "Ge", "Yb", "Yb", "Yb", "Yb", "Yb", "Yb", "Ge", "Ge", "Ge", "Ge", "Ge", "Ge", "Ge", "Ge", "Ge", "Ge", "Yb", "Yb", "Yb", "Yb", "Yb", "Yb", "Ge", "Ge", "Ge", "Ge", "Ge", "Ge", "Ge", "Ge", "Ge", "Ge", "Yb", "Yb", "Yb", "Yb", "Yb", "Yb"], "cartesian_positions_angstrom": [[4.19, 4.178, -16.09], [0.015, 4.178, -16.214], [4.19, 8.479, -14.016], [0.014, 8.491, -14.014], [0.016, 12.389, -14.017], [4.191, 12.404, -14.019], [0.013, 6.112, -13.116], [4.189, 6.092, -13.142], [0.011, 2.241, -13.109], [4.186, 2.264, -13.139], [2.104, 4.178, -11.835], [6.279, 4.178, -11.834], [2.106, 8.308, -11.75], [6.274, 0.047, -11.751], [2.107, 0.047, -11.751], [6.274, 8.308, -11.75], [4.185, 10.443, -10.451], [0.009, 10.444, -10.46], [4.194, 2.068, -10.281], [0.019, 2.065, -10.278], [4.192, 6.291, -10.282], [0.016, 6.293, -10.28], [8.352, 4.181, -8.645], [4.176, 4.18, -8.647], [4.181, 12.418, -8.668], [0.005, 12.412, -8.67], [0.004, 8.476, -8.67], [4.179, 8.47, -8.668], [6.267, -0.012, -7.296], [6.264, 4.18, -7.278], [6.267, 8.373, -7.295], [2.091, 12.515, -7.296], [2.089, 4.18, -7.278], [2.09, 8.373, -7.295], [6.263, 10.445, -5.898], [6.264, 2.078, -5.908], [6.264, 6.284, -5.908], [2.088, 10.445, -5.898], [2.087, 2.077, -5.908], [2.088, 6.284, -5.908], [0.0, 10.439, -4.326], [8.351, 2.088, -4.326], [0.0, 6.264, -4.326], [4.176, 10.439, -4.326], [4.176, 2.088, -4.326], [4.176, 6.264, -4.326], [0.0, 0.0, -2.748], [8.351, 4.176, -2.748], [8.351, 8.351, -2.748], [4.176, 12.527, -2.748], [4.176, 4.176, -2.748], [4.176, 8.351, -2.748], [6.264, 0.0, -1.374], [6.264, 4.176, -1.374], [6.264, 8.351, -1.374], [2.088, 12.527, -1.374], [2.088, 4.176, -1.374], [2.088, 8.351, -1.374], [6.264, 10.439, 0.0], [6.264, 2.088, 0.0], [6.264, 6.264, 0.0], [2.088, 10.439, 0.0], [2.088, 2.088, 0.0], [2.088, 6.264, 0.0], [0.0, 10.439, 1.579], [8.351, 2.088, 1.579], [0.0, 6.264, 1.579], [4.176, 10.439, 1.579], [4.176, 2.088, 1.579], [4.176, 6.264, 1.579], [0.0, 0.0, 3.158], [8.351, 4.176, 3.158], [8.351, 8.351, 3.158], [4.176, 12.527, 3.158], [4.176, 4.176, 3.158], [4.176, 8.351, 3.158], [6.264, 0.0, 4.531], [6.264, 4.176, 4.531], [6.264, 8.351, 4.531], [2.088, 12.527, 4.531], [2.088, 4.176, 4.531], [2.088, 8.351, 4.531], [6.265, 10.422, 5.912], [6.264, 2.091, 5.884], [6.262, 6.276, 5.893], [2.085, 10.451, 5.912], [2.088, 2.084, 5.899], [2.079, 6.262, 5.853], [8.34, 2.07, 7.478], [4.188, 2.07, 7.478], [4.128, 6.272, 7.518], [0.034, 6.282, 7.517], [0.008, 10.407, 7.574], [4.167, 10.413, 7.58], [6.238, 8.172, 9.239], [3.232, 8.332, 8.983], [0.842, 8.332, 9.073], [0.023, 4.16, 9.036], [4.163, 4.154, 9.048], [4.29, 0.027, 9.099], [8.245, 0.02, 9.09], [2.094, 0.031, 10.499], [6.275, 4.438, 10.474], [2.092, 4.173, 10.536], [6.276, 12.505, 10.659], [2.16, 8.386, 11.308], [4.208, 10.485, 11.786], [0.021, 10.453, 11.767], [0.112, 6.248, 11.902], [4.108, 6.213, 11.93], [8.364, 2.071, 11.874], [4.196, 2.075, 11.878], [6.28, 8.332, 12.682], [2.112, 12.41, 13.067], [2.101, 4.165, 13.17], [6.287, 4.105, 13.106], [6.282, 10.487, 14.09], [2.103, 10.043, 14.072], [6.278, 1.872, 14.275], [6.283, 6.308, 14.268], [2.097, 6.409, 14.346], [2.1, 2.014, 14.405], [-0.003, 4.14, 15.499], [4.211, 4.141, 15.497], [-0.027, 8.291, 15.483], [4.233, 8.288, 15.479], [0.009, -0.067, 15.467], [4.2, -0.064, 15.475], [2.102, 10.401, 16.577], [6.28, 10.359, 16.6], [2.104, 2.317, 16.904], [6.278, 2.225, 16.782], [2.104, 6.004, 16.831], [6.281, 6.03, 16.802], [2.094, 12.529, 17.889], [6.274, 12.499, 17.895], [2.096, 8.282, 17.884], [6.27, 8.264, 17.928], [0.016, 10.397, 19.166], [4.184, 10.398, 19.166], [-0.018, 2.022, 19.185], [4.22, 2.021, 19.185], [0.018, 6.236, 19.183], [4.182, 6.236, 19.183], [2.1, 4.117, 20.146], [6.276, 4.154, 20.18], [2.096, 8.384, 20.406], [6.273, 8.417, 20.45], [2.099, 12.421, 20.406], [6.275, 12.387, 20.439], [2.095, 6.168, 21.64], [6.271, 6.193, 21.649], [2.095, 2.103, 21.646], [6.272, 2.093, 21.65], [0.006, 4.137, 22.843], [4.189, 4.137, 22.843], [0.024, 8.225, 22.803], [4.171, 8.225, 22.803], [0.023, 0.053, 22.799], [4.176, 0.054, 22.799]]}, "structure_relaxed_in_r2scan": {"lattice_angstrom": [[8.351, 0.0, 0.0], [0.0, 12.527, 0.0], [2.095, 6.252, 37.573]], "species": ["Ge", "Ge", "Ge", "Ge", "Ge", "Ge", "Ge", "Ge", "Ge", "Ge", "Yb", "Yb", "Yb", "Yb", "Yb", "Yb", "Sb", "Sb", "Sb", "Sb", "Sb", "Sb", "Ga", "Ga", "Ga", "Ga", "Ga", "Ga", "As", "As", "As", "As", "As", "As", "Ga", "Ga", "Ga", "Ga", "Ga", "Ga", "Sb", "Sb", "Sb", "Sb", "Sb", "Sb", "Ga", "Ga", "Ga", "Ga", "Ga", "Ga", "As", "As", "As", "As", "As", "As", "Ga", "Ga", "Ga", "Ga", "Ga", "Ga", "Sb", "Sb", "Sb", "Sb", "Sb", "Sb", "Ga", "Ga", "Ga", "Ga", "Ga", "Ga", "As", "As", "As", "As", "As", "As", "Ga", "Ga", "Ga", "Ga", "Ga", "Ga", "Sb", "Sb", "Sb", "Sb", "Sb", "Sb", "Yb", "Ga", "Ga", "Ga", "Ga", "Ga", "Ga", "As", "As", "As", "As", "As", "Yb", "Yb", "Yb", "Yb", "Yb", "Yb", "Ge", "Ge", "Ge", "Ge", "Ge", "Ge", "Ge", "Ge", "Ge", "Ge", "Yb", "Yb", "Yb", "Yb", "Yb", "Yb", "Ge", "Ge", "Ge", "Ge", "Ge", "Ge", "Ge", "Ge", "Ge", "Ge", "Yb", "Yb", "Yb", "Yb", "Yb", "Yb", "Ge", "Ge", "Ge", "Ge", "Ge", "Ge", "Ge", "Ge", "Ge", "Ge", "Yb", "Yb", "Yb", "Yb", "Yb", "Yb"], "cartesian_positions_angstrom": [[4.184, 4.16, -15.687], [0.01, 4.184, -14.568], [4.184, 8.596, -13.823], [0.009, 8.686, -13.807], [0.008, 12.2, -13.789], [4.184, 12.282, -13.822], [0.011, 6.192, -13.044], [4.182, 6.12, -13.08], [0.012, 2.171, -13.024], [4.18, 2.25, -13.092], [2.128, 4.18, -11.894], [6.242, 4.177, -11.898], [2.104, 8.249, -11.706], [6.265, 0.11, -11.702], [2.103, 0.109, -11.702], [6.265, 8.249, -11.707], [4.182, 10.443, -10.546], [0.005, 10.44, -10.557], [4.186, 2.062, -10.277], [0.01, 2.105, -10.269], [4.186, 6.291, -10.274], [0.01, 6.251, -10.283], [8.351, 4.18, -8.639], [4.175, 4.175, -8.678], [4.176, 12.377, -8.721], [0.001, 12.372, -8.728], [0.0, 8.508, -8.73], [4.177, 8.505, -8.725], [6.265, -0.02, -7.326], [6.253, 4.178, -7.281], [6.265, 8.373, -7.328], [2.086, 12.507, -7.325], [2.097, 4.179, -7.281], [2.087, 8.374, -7.328], [6.265, 10.44, -5.916], [6.262, 2.065, -5.924], [6.261, 6.291, -5.924], [2.087, 10.44, -5.916], [2.09, 2.065, -5.924], [2.09, 6.291, -5.924], [0.0, 10.439, -4.326], [8.351, 2.088, -4.326], [0.0, 6.264, -4.326], [4.176, 10.439, -4.326], [4.176, 2.088, -4.326], [4.176, 6.264, -4.326], [0.0, 0.0, -2.748], [8.351, 4.176, -2.748], [8.351, 8.351, -2.748], [4.176, 12.527, -2.748], [4.176, 4.176, -2.748], [4.176, 8.351, -2.748], [6.264, 0.0, -1.374], [6.264, 4.176, -1.374], [6.264, 8.351, -1.374], [2.088, 12.527, -1.374], [2.088, 4.176, -1.374], [2.088, 8.351, -1.374], [6.264, 10.439, 0.0], [6.264, 2.088, 0.0], [6.264, 6.264, 0.0], [2.088, 10.439, 0.0], [2.088, 2.088, 0.0], [2.088, 6.264, 0.0], [0.0, 10.439, 1.579], [8.351, 2.088, 1.579], [0.0, 6.264, 1.579], [4.176, 10.439, 1.579], [4.176, 2.088, 1.579], [4.176, 6.264, 1.579], [0.0, 0.0, 3.158], [8.351, 4.176, 3.158], [8.351, 8.351, 3.158], [4.176, 12.527, 3.158], [4.176, 4.176, 3.158], [4.176, 8.351, 3.158], [6.264, 0.0, 4.531], [6.264, 4.176, 4.531], [6.264, 8.351, 4.531], [2.088, 12.527, 4.531], [2.088, 4.176, 4.531], [2.088, 8.351, 4.531], [6.262, 10.414, 5.961], [6.264, 2.092, 5.926], [6.26, 6.279, 5.932], [2.088, 10.443, 5.978], [2.088, 2.081, 5.949], [2.087, 6.263, 5.885], [8.334, 2.057, 7.565], [4.193, 2.056, 7.567], [4.133, 6.404, 7.541], [0.039, 6.405, 7.538], [-0.005, 10.266, 7.622], [4.182, 10.264, 7.622], [6.265, 8.035, 9.491], [3.344, 8.3, 9.454], [0.831, 8.3, 9.451], [0.017, 4.253, 9.035], [4.144, 4.252, 9.039], [4.321, -0.094, 9.11], [8.214, -0.093, 9.11], [2.092, -0.16, 10.514], [6.26, 4.641, 10.497], [2.08, 4.315, 10.561], [6.27, 12.452, 10.752], [2.127, 8.274, 12.849], [4.154, 10.37, 11.893], [0.057, 10.365, 11.888], [0.092, 6.26, 12.064], [4.131, 6.25, 12.069], [8.386, 2.065, 11.911], [4.198, 2.072, 11.904], [6.292, 8.346, 12.769], [2.125, 12.573, 13.045], [2.13, 4.084, 13.111], [6.301, 4.126, 13.044], [6.274, 10.598, 14.06], [2.077, 10.368, 14.247], [6.28, 1.804, 14.196], [6.276, 6.334, 14.354], [2.102, 6.242, 14.466], [2.1, 2.06, 14.582], [-0.009, 4.157, 15.3], [4.229, 4.154, 15.302], [0.025, 8.303, 15.405], [4.182, 8.307, 15.402], [0.029, -0.007, 15.445], [4.177, -0.007, 15.449], [2.11, 10.448, 16.691], [6.279, 10.346, 16.537], [2.105, 2.792, 17.041], [6.282, 2.414, 16.688], [2.108, 5.61, 16.979], [6.28, 5.683, 16.923], [2.102, 12.786, 17.72], [6.28, 12.566, 17.697], [2.106, 8.115, 17.718], [6.282, 8.161, 17.729], [0.031, 10.418, 18.961], [4.179, 10.418, 18.972], [-0.016, 1.989, 19.019], [4.224, 1.987, 19.02], [0.03, 6.336, 19.048], [4.179, 6.337, 19.05], [2.104, 4.155, 19.657], [6.28, 4.194, 19.62], [2.102, 8.531, 20.2], [6.282, 8.495, 20.194], [2.102, 12.307, 20.209], [6.283, 12.326, 20.19], [2.102, 6.202, 21.283], [6.279, 6.194, 21.267], [2.101, 2.104, 21.254], [6.28, 2.118, 21.26], [-0.005, 4.157, 22.294], [4.211, 4.157, 22.294], [0.035, 8.18, 22.404], [4.171, 8.178, 22.398], [0.025, 0.143, 22.397], [4.182, 0.144, 22.395]]}}, {"contact_face": "(11-20)", "contact_strains_percent": [5.3, -0.2], "area_angstrom2": 104.6, "formula": "As21Ga42Ge40Sb24Yb31", "electron_barrier_eV": -0.04, "hole_barrier_eV": 0.45, "interface_energy_J_per_m2": 0.04, "rough_electron_barriers_at_the_semiconductors_upper_and_lower_faces_from_the_field_in_its_middle_eV": [0.12, -0.2], "k_mesh": [4, 2, 1], "largest_force_eV_per_angstrom": 0.516, "relaxation_settled": false, "thickest_mixed_layer_angstrom": 1.8, "contact_atoms": 71, "contact_atoms_over_3.6_angstrom_from_the_semiconductors": 50, "structure_from_the_learned_potential": {"lattice_angstrom": [[0.0, 8.351, 0.0], [-12.527, 0.0, 0.0], [-1.766, 2.079, 37.701]], "species": ["Ge", "Ge", "Ge", "Ge", "Ge", "Ge", "Ge", "Ge", "Ge", "Ge", "Yb", "Yb", "Yb", "Yb", "Yb", "Yb", "Sb", "Sb", "Sb", "Sb", "Sb", "Sb", "Ga", "Ga", "Ga", "Ga", "Ga", "Ga", "As", "As", "As", "As", "As", "As", "Ga", "Ga", "Ga", "Ga", "Ga", "Ga", "Sb", "Sb", "Sb", "Sb", "Sb", "Sb", "Ga", "Ga", "Ga", "Ga", "Ga", "Ga", "As", "As", "As", "As", "As", "As", "Ga", "Ga", "Ga", "Ga", "Ga", "Ga", "Sb", "Sb", "Sb", "Sb", "Sb", "Sb", "Ga", "Ga", "Ga", "Ga", "Ga", "Ga", "As", "As", "As", "As", "As", "As", "Ga", "Ga", "Ga", "Ga", "Ga", "Ga", "Sb", "Sb", "Sb", "Sb", "Sb", "Sb", "Yb", "Ga", "Ga", "Ga", "Ga", "Ga", "Ga", "As", "As", "As", "Yb", "Yb", "Yb", "Yb", "Yb", "Yb", "Ge", "Ge", "Ge", "Ge", "Ge", "Ge", "Ge", "Ge", "Ge", "Ge", "Yb", "Yb", "Yb", "Yb", "Yb", "Yb", "Ge", "Ge", "Ge", "Ge", "Ge", "Ge", "Ge", "Ge", "Ge", "Ge", "Yb", "Yb", "Yb", "Yb", "Yb", "Yb", "Ge", "Ge", "Ge", "Ge", "Ge", "Ge", "Ge", "Ge", "Ge", "Ge", "Yb", "Yb", "Yb", "Yb", "Yb", "Yb"], "cartesian_positions_angstrom": [[-6.271, 6.272, -16.073], [-6.265, 2.096, -16.246], [-10.588, 2.097, -14.046], [-10.57, 6.272, -14.05], [-1.929, 2.094, -14.038], [-1.945, 6.27, -14.038], [-8.22, 2.093, -13.151], [-4.317, 6.271, -13.169], [-4.294, 2.096, -13.137], [-8.192, 6.269, -13.191], [-6.253, 4.182, -11.905], [-6.254, 8.356, -11.905], [-10.382, 4.187, -11.75], [-2.114, 4.185, -11.744], [-10.382, 8.353, -11.75], [-2.114, 8.353, -11.744], [-12.513, 2.093, -10.414], [-12.514, 6.269, -10.407], [-4.197, 2.092, -10.303], [-8.292, 6.268, -10.311], [-8.29, 2.093, -10.305], [-4.197, 6.268, -10.309], [-12.521, 4.18, -8.733], [-12.521, 8.359, -8.733], [-4.165, 8.351, -8.628], [-4.165, 4.185, -8.628], [-8.36, 8.351, -8.629], [-8.36, 4.187, -8.63], [-10.463, 0.004, -7.294], [-10.462, 4.179, -7.294], [-6.263, 0.005, -7.273], [-6.263, 4.18, -7.273], [-2.059, 8.357, -7.297], [-2.059, 4.18, -7.297], [-10.442, 6.268, -5.912], [-10.441, 2.092, -5.911], [-6.264, 6.269, -5.893], [-6.264, 2.093, -5.893], [-2.085, 6.269, -5.913], [-2.086, 2.093, -5.912], [-8.351, 6.264, -4.326], [-8.351, 2.088, -4.326], [-4.176, 6.264, -4.326], [-4.176, 2.088, -4.326], [-12.527, 6.264, -4.326], [0.0, 2.088, -4.326], [-8.351, 8.351, -2.748], [-8.351, 4.176, -2.748], [-4.176, 8.351, -2.748], [-4.176, 4.176, -2.748], [0.0, 0.0, -2.748], [0.0, 4.176, -2.748], [-10.439, 0.0, -1.374], [-10.439, 4.176, -1.374], [-6.264, 0.0, -1.374], [-6.264, 4.176, -1.374], [-2.088, 8.351, -1.374], [-2.088, 4.176, -1.374], [-10.439, 6.264, 0.0], [-10.439, 2.088, 0.0], [-6.264, 6.264, 0.0], [-6.264, 2.088, 0.0], [-2.088, 6.264, 0.0], [-2.088, 2.088, 0.0], [-8.351, 6.264, 1.579], [-8.351, 2.088, 1.579], [-4.176, 6.264, 1.579], [-4.176, 2.088, 1.579], [-12.527, 6.264, 1.579], [0.0, 2.088, 1.579], [-8.351, 8.351, 3.158], [-8.351, 4.176, 3.158], [-4.176, 8.351, 3.158], [-4.176, 4.176, 3.158], [0.0, 0.0, 3.158], [0.0, 4.176, 3.158], [-10.439, 0.0, 4.531], [-10.439, 4.176, 4.531], [-6.264, 0.0, 4.531], [-6.264, 4.176, 4.531], [-2.088, 8.351, 4.531], [-2.088, 4.176, 4.531], [-10.466, 6.274, 5.842], [-10.465, 2.079, 5.84], [-6.218, 6.268, 5.891], [-6.221, 2.084, 5.89], [-2.228, 6.238, 5.98], [-2.233, 2.115, 5.979], [-8.355, 6.274, 7.355], [-8.356, 2.063, 7.355], [-12.48, 2.043, 7.495], [-12.479, 6.303, 7.501], [-4.351, 6.16, 7.794], [-4.352, 2.189, 7.794], [-2.236, -0.001, 8.89], [-11.847, 0.0, 9.15], [-8.13, 4.168, 8.858], [-7.909, -0.008, 8.88], [-12.061, 4.17, 8.964], [-5.579, 4.17, 9.452], [-5.392, -0.003, 9.486], [-1.745, 4.173, 10.314], [-10.098, 4.171, 10.495], [-9.858, -0.005, 10.524], [-7.966, 2.129, 11.342], [-7.969, 6.213, 11.344], [-3.806, 6.181, 11.411], [-3.805, 2.166, 11.412], [-12.066, 6.28, 11.487], [-12.059, 2.062, 11.49], [-1.769, -0.004, 12.276], [-5.885, 4.172, 12.407], [-5.903, -0.002, 12.386], [-1.611, 4.169, 12.752], [-8.108, -0.002, 13.677], [-8.116, 4.173, 13.705], [-3.833, 0.002, 13.806], [-12.088, -0.004, 13.783], [-3.832, 4.18, 13.916], [-11.95, 4.175, 13.874], [-1.704, 6.334, 14.946], [-1.705, 2.011, 14.948], [-5.888, 6.271, 14.977], [-5.886, 2.073, 14.976], [-10.091, 6.292, 15.042], [-10.092, 2.053, 15.044], [-7.961, -0.005, 16.166], [-7.969, 4.171, 16.183], [-12.398, -0.002, 16.327], [-12.502, 4.175, 16.356], [-3.607, 8.345, 16.324], [-3.423, 4.17, 16.417], [-5.848, 0.006, 17.44], [-5.799, 4.178, 17.392], [-10.127, 0.001, 17.43], [-10.166, 4.177, 17.392], [-8.008, 6.252, 18.689], [-8.008, 2.089, 18.69], [-12.194, 6.272, 18.678], [-12.194, 2.074, 18.678], [-3.852, 6.28, 18.708], [-3.851, 2.068, 18.708], [-1.768, -0.002, 19.698], [-1.772, 4.175, 19.661], [-6.042, -0.004, 19.963], [-5.997, 4.173, 19.903], [-10.013, 8.344, 19.95], [-10.055, 4.169, 19.898], [-12.244, 0.003, 21.15], [-12.266, 4.179, 21.143], [-3.817, 0.005, 21.168], [-3.798, 4.18, 21.156], [-1.761, 6.268, 22.344], [-1.761, 2.084, 22.343], [-5.845, 6.247, 22.302], [-5.845, 2.103, 22.303], [-10.213, 6.244, 22.289], [-10.214, 2.103, 22.289]]}, "structure_relaxed_in_r2scan": {"lattice_angstrom": [[0.0, 8.351, 0.0], [-12.527, 0.0, 0.0], [-1.769, 2.083, 37.125]], "species": ["Ge", "Ge", "Ge", "Ge", "Ge", "Ge", "Ge", "Ge", "Ge", "Ge", "Yb", "Yb", "Yb", "Yb", "Yb", "Yb", "Sb", "Sb", "Sb", "Sb", "Sb", "Sb", "Ga", "Ga", "Ga", "Ga", "Ga", "Ga", "As", "As", "As", "As", "As", "As", "Ga", "Ga", "Ga", "Ga", "Ga", "Ga", "Sb", "Sb", "Sb", "Sb", "Sb", "Sb", "Ga", "Ga", "Ga", "Ga", "Ga", "Ga", "As", "As", "As", "As", "As", "As", "Ga", "Ga", "Ga", "Ga", "Ga", "Ga", "Sb", "Sb", "Sb", "Sb", "Sb", "Sb", "Ga", "Ga", "Ga", "Ga", "Ga", "Ga", "As", "As", "As", "As", "As", "As", "Ga", "Ga", "Ga", "Ga", "Ga", "Ga", "Sb", "Sb", "Sb", "Sb", "Sb", "Sb", "Yb", "Ga", "Ga", "Ga", "Ga", "Ga", "Ga", "As", "As", "As", "Yb", "Yb", "Yb", "Yb", "Yb", "Yb", "Ge", "Ge", "Ge", "Ge", "Ge", "Ge", "Ge", "Ge", "Ge", "Ge", "Yb", "Yb", "Yb", "Yb", "Yb", "Yb", "Ge", "Ge", "Ge", "Ge", "Ge", "Ge", "Ge", "Ge", "Ge", "Ge", "Yb", "Yb", "Yb", "Yb", "Yb", "Yb", "Ge", "Ge", "Ge", "Ge", "Ge", "Ge", "Ge", "Ge", "Ge", "Ge", "Yb", "Yb", "Yb", "Yb", "Yb", "Yb"], "cartesian_positions_angstrom": [[-6.261, 6.268, -15.806], [-6.271, 2.092, -14.524], [-10.824, 2.092, -13.83], [-10.705, 6.267, -13.884], [-1.704, 2.092, -13.832], [-1.804, 6.268, -13.869], [-8.313, 2.091, -13.047], [-4.264, 6.268, -13.104], [-4.213, 2.092, -13.067], [-8.243, 6.266, -13.103], [-6.253, 4.203, -11.939], [-6.254, 8.331, -11.938], [-10.342, 4.191, -11.694], [-2.162, 4.19, -11.692], [-10.342, 8.342, -11.696], [-2.162, 8.344, -11.693], [-12.514, 2.091, -10.472], [-12.517, 6.267, -10.47], [-4.232, 2.09, -10.32], [-8.272, 6.267, -10.323], [-8.259, 2.09, -10.308], [-4.221, 6.267, -10.321], [-12.525, 4.179, -8.781], [-12.524, 8.354, -8.781], [-4.171, 8.344, -8.66], [-4.171, 4.188, -8.661], [-8.358, 8.344, -8.657], [-8.359, 4.188, -8.658], [-10.465, 0.002, -7.317], [-10.465, 4.178, -7.317], [-6.265, -0.0, -7.289], [-6.265, 4.18, -7.29], [-2.061, 8.354, -7.319], [-2.062, 4.177, -7.319], [-10.442, 6.265, -5.925], [-10.441, 2.09, -5.927], [-6.263, 6.265, -5.902], [-6.264, 2.09, -5.905], [-2.085, 6.265, -5.927], [-2.085, 2.09, -5.928], [-8.351, 6.264, -4.326], [-8.351, 2.088, -4.326], [-4.176, 6.264, -4.326], [-4.176, 2.088, -4.326], [-12.527, 6.264, -4.326], [0.0, 2.088, -4.326], [-8.351, 8.351, -2.748], [-8.351, 4.176, -2.748], [-4.176, 8.351, -2.748], [-4.176, 4.176, -2.748], [0.0, 0.0, -2.748], [0.0, 4.176, -2.748], [-10.439, 0.0, -1.374], [-10.439, 4.176, -1.374], [-6.264, 0.0, -1.374], [-6.264, 4.176, -1.374], [-2.088, 8.351, -1.374], [-2.088, 4.176, -1.374], [-10.439, 6.264, 0.0], [-10.439, 2.088, 0.0], [-6.264, 6.264, 0.0], [-6.264, 2.088, 0.0], [-2.088, 6.264, 0.0], [-2.088, 2.088, 0.0], [-8.351, 6.264, 1.579], [-8.351, 2.088, 1.579], [-4.176, 6.264, 1.579], [-4.176, 2.088, 1.579], [-12.527, 6.264, 1.579], [0.0, 2.088, 1.579], [-8.351, 8.351, 3.158], [-8.351, 4.176, 3.158], [-4.176, 8.351, 3.158], [-4.176, 4.176, 3.158], [0.0, 0.0, 3.158], [0.0, 4.176, 3.158], [-10.439, 0.0, 4.531], [-10.439, 4.176, 4.531], [-6.264, 0.0, 4.531], [-6.264, 4.176, 4.531], [-2.088, 8.351, 4.531], [-2.088, 4.176, 4.531], [-10.436, 6.278, 5.884], [-10.436, 2.073, 5.884], [-6.203, 6.268, 5.94], [-6.204, 2.084, 5.94], [-2.223, 6.25, 6.023], [-2.223, 2.102, 6.022], [-8.343, 6.266, 7.444], [-8.343, 2.084, 7.444], [-12.469, 2.034, 7.545], [-12.468, 6.316, 7.545], [-4.313, 6.177, 7.822], [-4.313, 2.174, 7.821], [-2.271, -0.0, 8.908], [-11.899, -0.001, 9.248], [-8.071, 4.176, 9.009], [-7.882, -0.001, 8.981], [-12.086, 4.175, 9.042], [-5.448, 4.173, 9.585], [-5.309, -0.0, 9.572], [-1.837, 4.174, 10.295], [-10.137, 4.174, 10.632], [-9.906, -0.001, 10.671], [-8.051, 2.126, 11.412], [-8.052, 6.223, 11.412], [-3.83, 6.181, 11.471], [-3.831, 2.169, 11.472], [-12.156, 6.266, 11.479], [-12.155, 2.083, 11.479], [-1.81, -0.002, 12.265], [-5.964, 4.175, 12.397], [-5.959, -0.002, 12.37], [-1.668, 4.174, 12.714], [-8.231, -0.002, 13.664], [-8.189, 4.175, 13.692], [-3.868, 0.0, 13.84], [-12.068, -0.001, 13.716], [-3.911, 4.179, 13.896], [-11.943, 4.175, 13.783], [-1.718, 6.311, 14.788], [-1.717, 2.038, 14.785], [-5.963, 6.284, 14.888], [-5.964, 2.066, 14.887], [-10.138, 6.282, 15.025], [-10.138, 2.067, 15.024], [-7.992, -0.0, 16.142], [-7.977, 4.173, 16.136], [-12.633, 0.0, 16.266], [-12.554, 4.174, 16.244], [-3.297, 8.352, 16.392], [-3.331, 4.173, 16.33], [-5.743, -0.001, 17.233], [-5.712, 4.177, 17.217], [-10.239, -0.002, 17.242], [-10.219, 4.174, 17.285], [-8.015, 6.246, 18.472], [-8.014, 2.103, 18.474], [-12.164, 6.233, 18.495], [-12.165, 2.116, 18.495], [-3.903, 6.246, 18.54], [-3.903, 2.104, 18.541], [-1.772, -0.001, 19.136], [-1.765, 4.176, 19.293], [-6.071, -0.001, 19.686], [-6.129, 4.174, 19.699], [-9.987, 8.35, 19.699], [-9.907, 4.173, 19.76], [-12.26, -0.001, 20.762], [-12.239, 4.176, 20.822], [-3.804, -0.0, 20.79], [-3.821, 4.175, 20.81], [-1.767, 6.288, 21.788], [-1.767, 2.062, 21.788], [-5.8, 6.253, 21.928], [-5.8, 2.097, 21.925], [-10.271, 6.253, 21.936], [-10.27, 2.096, 21.934]]}}], "notes_on_the_results": {"notes": ["in cell 1 the two interfaces together are rich in the semiconductor's anions, as the search could choose among a face's endings and add atoms; a real contact with fewer to draw on could have another barrier", "the relaxation of cells 1 and 2 stopped before it had settled, so those values aren't a fully relaxed interface's", "at electron barriers under 0.19 eV the Fermi level is inside r²SCAN's own conduction band, whose electrons may hold the barrier up", "in all of its cells the two crystals have mixed, so the interface isn't abrupt: the barrier there is that of the mixed layer found, and not of the contact's own crystal and face, and the interface energy includes the heat of that reaction, as far as this thin cell and short search let it go", "the search could add or remove atoms at the chemical potentials given, as if from a reservoir, and the interface energy includes what that gained; had the two crystals been their only source, with pure elements left over or the alloy's proportions shifted, the same cells would give 0.57 J/m², or less if those elements reacted in turn", "the learned potential has this contact's own cell up to 6% from r²SCAN's, so its choice of cells is less sure", "along (001) this ordered alloy is a stack of pure planes, and the search tried only three of each face's four endings, so which parent compound's layer meets the contact, and a surplus of up to a plane, may come from that limit or from only a slight preference"]}, "run_times": ["structure search with the learned potential PET-MAD, 2 runs (158 to 160 atoms): 518 to 797 s each on 16 vCPUs (AMD EPYC).", "r²SCAN relaxation in our DFT code, 2 runs (158 to 160 atoms): 4,595 to 4,671 s each on 16 vCPUs (AMD EPYC).", "r²SCAN single point in our DFT code, 2 runs (158 to 160 atoms): 572 to 1,024 s each on 60 vCPUs (AMD EPYC, Intel Xeon).", "r²SCAN relaxation of the bulk contact, strained and unstrained, in our DFT code, 2 runs (8 atoms): 447 to 460 s each on 4 vCPUs (Intel Xeon)."]}